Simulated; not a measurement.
{"material": "amorphous SiO₂/largely crystalline HfO₂ with an oxide layer of 75% B and 25% Sm", "family": "dipole layers between amorphous silica and largely crystalline hafnia", "design": {"dopant": "Sm", "codopant": "B", "share": 75}, "added_cations_1e14_per_cm2": {"B": 5.44, "Sm": 1.81}, "method": "Learned potentials made this structure. NEP89 quenched the two films, and PET-MAD relaxed them, and then, with every mass set to 25 u, melted the middle of the stack at 5000 K, held it at 3200 K for 4.5 ps, cooled it to 1400 K in 9 ps and then to 100 K, and relaxed it. r²SCAN in our DFT code at 500 eV (PAW, Γ point, dipole correction) then relaxed it for up to 12 steps, towards 0.12 eV/Å. Atoms tagged 0 stayed where the potentials put them, and those tagged 2 moved as one body. The undoped stacks' and crystalline oxides' values were calculated beforehand in our DFT code, with the same PAW files. A threshold shift is the vacuum step of a blank, which is the same stack with a layer of HfO₂, less this stack's. The learned potential is poor for open 4f shells, so it melted Y in place of Sm, and only the DFT relaxation tells the two apart. There Sm is trivalent, with its 4f electrons held in the core, so their levels are left out of the gap.", "check_against_measurements": "This method missed its check: for six elements, differences between mean shifts were 0.32 V off, where 0.25 was allowed and predicting no change gives 0.44. That supports a large change's direction, and not its size. The other quantities are unchecked. No measured shift was compared for B. No measured shift was compared for Sm.", "limits": "There is no silicon channel, gate metal or fixed charge, and the layer was put at the interface by hand. The potentials have no explicit long-range electrostatics. PET-MAD's energies favour large dipoles more than r²SCAN's do, so it probably exaggerates differences between layers. The slab's free faces can set its gap. The melt's height is fixed by an assumed volume for each oxide, which the added thickness mostly repeats.", "note": "This is one small glass. Its step scatters from glass to glass by 0.6 to 1.2 V, depending on the layer, so only the mean of many is a prediction. A state's shares are as our DFT code divides it among the atoms, and another division would give other shares.", "caution": "Some of these results are doubtful; see the notes after them.", "zero_of_the_shifts": "The blank only adds HfO₂ to HfO₂, which should shift nothing, yet its vacuum step lies 0.26 ± 0.05 V from that of the stack with no layer, for an unknown cause. So the zero of these shifts is unsure by about that much, and those from the blank were mostly more negative than the measured ones. This layer's mean shift is negative from the blank and positive from the stack with no layer, so the calculation doesn't show which way it moves a threshold.", "threshold_shift_of_all_cells_V": {"mean": -0.208, "standard_error": 0.078, "cells": 127, "mean_from_the_stack_with_no_layer": 0.052}, "r2SCAN": {"vacuum_step_hafnia_less_silica_eV": -0.705, "slab_gap_eV": 4.399, "highest_filled_state_shares": {"O": 0.94, "Si": 0.0, "Hf": 0.05, "B": 0.0, "Sm": 0.01}, "lowest_empty_state_shares": {"O": 0.44, "Si": 0.0, "Hf": 0.55, "B": 0.01, "Sm": 0.01}, "threshold_shift_V": -0.561, "largest_force_left_eV_per_angstrom": 0.059, "dopants": {"B": {"effective_coordination_number": 2.98, "oxygen_bond_angstrom": 1.371, "share_of_its_oxygens_on_Si": 0.31, "share_of_its_oxygens_on_Hf": 0.56}, "Sm": {"effective_coordination_number": 5.13, "oxygen_bond_angstrom": 2.328, "share_of_its_oxygens_on_Si": 0.42, "share_of_its_oxygens_on_Hf": 0.58}}, "Si_O_Si_bridges": 44, "oxygens_on_one_Si": 8, "O_O_bonds": 0}, "structure_from_the_learned_potentials": {"cell_angstrom": [10.5, 10.5, 29.0], "elements": "O O Si O O O O O O Si Si O Si Si Si O O O Si O O O Si O O O Si Si O O Si O O O Si O Si O O Si O O O O O Si O Si O Si Si O O Si Si Si O O O O O Si O O O O Si Si O O O O Hf O O Hf Hf O O Hf O O O Hf O O O O O O O O O Hf O O O Hf Hf O O Hf O Hf O O Hf O Hf O Hf O O O Hf O Hf Hf O O O O O Hf Hf O Hf Hf Hf Hf O O O O O O Hf O O O O Hf O O B O O O O O B O O Sm B O B Sm B O O O B O", "tags": "01111011100000101111101111100001011011100010001001100011011011101101010121122121111122211211222211222111122221212111122222112112111111221122222211111111111111111111", "positions_angstrom": [[4.499, 5.243, 8.166], [1.873, 2.555, 9.926], [6.539, 4.492, 11.436], [5.755, 0.445, 12.426], [1.555, 5.25, 12.618], [5.368, 9.921, 7.995], [6.779, 5.562, 12.639], [0.006, 0.538, 10.726], [2.834, 3.037, 12.42], [0.792, 3.009, 8.816], [7.914, 2.068, 6.542], [8.447, 5.785, 8.675], [2.76, 0.124, 5.801], [0.438, 2.083, 6.031], [8.751, 5.616, 10.23], [2.792, 8.955, 5.388], [3.963, 5.364, 15.852], [10.268, 5.38, 10.779], [2.978, 4.617, 12.191], [8.193, 6.94, 10.964], [0.056, 10.209, 13.112], [0.823, 3.657, 5.646], [3.281, 8.576, 10.984], [6.429, 1.085, 9.948], [1.655, 8.762, 11.344], [8.414, 1.659, 11.828], [2.73, 2.001, 11.186], [3.788, 9.513, 8.189], [1.086, 4.467, 8.097], [6.609, 2.054, 5.536], [2.963, 7.455, 6.219], [3.802, 7.177, 10.287], [4.731, 3.863, 5.911], [6.01, 3.044, 11.896], [4.263, 5.694, 9.743], [4.02, 1.155, 5.383], [4.972, 5.324, 14.506], [10.452, 3.039, 12.161], [10.485, 8.818, 15.037], [8.201, 5.135, 7.218], [9.337, 1.757, 5.788], [6.716, 5.608, 6.649], [5.849, 9.533, 14.575], [8.079, 3.522, 7.246], [2.84, 0.066, 7.42], [6.01, 0.874, 8.411], [5.706, 5.305, 10.338], [5.057, 2.26, 6.069], [9.622, 5.495, 6.448], [9.725, 1.968, 10.973], [5.659, 1.56, 11.28], [3.342, 8.028, 7.696], [1.396, 0.926, 5.341], [5.08, 5.308, 6.636], [0.1, 4.704, 12.218], [7.456, 7.051, 12.412], [7.493, 1.018, 7.732], [8.575, 7.234, 13.576], [5.681, 6.727, 14.623], [1.676, 6.366, 6.236], [3.217, 4.783, 10.587], [5.536, 9.424, 12.981], [9.862, 2.833, 9.607], [4.261, 6.503, 5.838], [3.522, 9.639, 9.782], [6.59, 8.382, 12.317], [0.707, 5.04, 6.585], [0.961, 10.193, 11.762], [0.707, 1.94, 7.613], [4.12, 5.214, 13.127], [5.08, 1.998, 7.682], [8.882, 0.076, 14.701], [8.948, 4.619, 22.12], [5.442, 10.112, 19.985], [1.455, 2.182, 16.669], [3.697, 2.032, 23.225], [7.197, 2.033, 23.227], [5.37, 2.286, 19.448], [5.446, 5.981, 23.6], [2.322, 8.522, 18.433], [2.037, 9.861, 20.042], [7.321, 1.008, 17.849], [7.585, 3.878, 18.363], [7.083, 9.485, 18.896], [0.193, 8.755, 21.844], [8.949, 3.176, 23.649], [3.696, 8.754, 21.841], [5.8, 3.948, 14.76], [4.194, 1.734, 10.632], [3.7, 6.033, 21.642], [9.929, 2.112, 18.95], [6.906, 1.842, 15.0], [7.191, 8.753, 21.842], [8.941, 9.867, 22.127], [7.194, 6.034, 21.642], [8.942, 0.733, 23.6], [3.479, 3.062, 15.853], [0.188, 6.082, 19.384], [5.444, 9.871, 22.13], [7.201, 3.504, 21.834], [1.946, 3.174, 23.643], [3.904, 0.979, 19.595], [10.366, 4.662, 17.832], [8.523, 5.084, 16.935], [1.703, 4.615, 19.904], [0.197, 6.035, 21.64], [5.449, 4.621, 22.118], [5.445, 0.736, 23.606], [0.193, 7.278, 23.23], [6.804, 6.028, 17.285], [3.695, 7.279, 23.23], [6.658, 7.712, 19.411], [8.94, 8.422, 23.654], [5.374, 5.045, 19.967], [9.999, 8.148, 16.85], [3.963, 7.217, 18.334], [7.161, 5.863, 19.428], [0.195, 2.031, 23.224], [1.944, 5.979, 23.596], [3.699, 3.503, 21.832], [1.945, 0.732, 23.597], [0.192, 0.784, 21.641], [8.884, 10.059, 19.932], [7.328, 2.236, 19.324], [7.191, 7.278, 23.231], [8.109, 3.765, 15.387], [0.238, 0.395, 19.515], [1.944, 9.866, 22.125], [7.081, 10.461, 15.957], [3.488, 5.721, 19.484], [1.959, 7.131, 19.909], [9.066, 6.824, 18.27], [2.027, 1.828, 19.53], [3.363, 10.496, 17.916], [3.702, 0.784, 21.643], [1.944, 8.422, 23.653], [1.114, 3.178, 18.379], [0.505, 9.612, 17.943], [7.192, 0.784, 21.644], [0.197, 3.504, 21.83], [5.442, 8.425, 23.659], [1.948, 4.618, 22.118], [8.945, 5.981, 23.598], [5.447, 3.178, 23.645], [3.476, 4.262, 16.524], [8.972, 5.096, 20.125], [9.465, 6.327, 15.544], [3.099, 0.727, 15.674], [3.038, 4.363, 17.816], [5.854, 9.499, 17.228], [6.853, 3.212, 15.129], [3.125, 8.857, 16.348], [7.995, 4.28, 10.775], [5.145, 7.58, 16.5], [9.254, 6.237, 14.2], [2.21, 0.685, 11.944], [2.657, 1.979, 16.075], [8.893, 2.068, 13.831], [3.227, 10.19, 16.565], [4.099, 8.901, 12.356], [8.303, 9.207, 17.039], [1.044, 7.114, 17.643], [9.984, 9.794, 14.305], [9.637, 5.099, 13.475]]}, "structure_after_r2SCAN": {"cell_angstrom": [10.5, 10.5, 29.0], "elements": "O O Si O O O O O O Si Si O Si Si Si O O O Si O O O Si O O O Si Si O O Si O O O Si O Si O O Si O O O O O Si O Si O Si Si O O Si Si Si O O O O O Si O O O O Si Si O O O O Hf O O Hf Hf O O Hf O O O Hf O O O O O O O O O Hf O O O Hf Hf O O Hf O Hf O O Hf O Hf O Hf O O O Hf O Hf Hf O O O O O Hf Hf O Hf Hf Hf Hf O O O O O O Hf O O O O Hf O O B O O O O O B O O Sm B O B Sm B O O O B O", "tags": "01111011100000101111101111100001011011100010001001100011011011101101010121122121111122211211222211222111122221212111122222112112111111221122222211111111111111111111", "positions_angstrom": [[4.499, 5.243, 8.166], [1.863, 2.516, 9.908], [6.502, 4.491, 11.42], [5.691, 0.4, 12.384], [1.564, 5.281, 12.562], [5.368, 9.921, 7.995], [6.784, 5.534, 12.634], [-0.064, 0.569, 10.788], [2.801, 3.021, 12.396], [0.792, 3.009, 8.816], [7.914, 2.068, 6.542], [8.447, 5.785, 8.675], [2.76, 0.124, 5.801], [0.438, 2.083, 6.031], [8.713, 5.627, 10.227], [2.792, 8.955, 5.388], [3.736, 5.179, 15.737], [10.232, 5.423, 10.766], [2.955, 4.591, 12.13], [8.123, 6.955, 10.919], [0.023, 10.261, 13.205], [0.823, 3.657, 5.646], [3.156, 8.556, 10.955], [6.424, 1.086, 9.946], [1.538, 8.78, 11.325], [8.422, 1.758, 11.934], [2.703, 1.968, 11.179], [3.788, 9.513, 8.189], [1.086, 4.467, 8.097], [6.609, 2.054, 5.536], [2.963, 7.455, 6.219], [3.661, 7.146, 10.272], [4.731, 3.863, 5.911], [5.949, 3.042, 11.837], [4.22, 5.693, 9.735], [4.02, 1.155, 5.383], [4.845, 5.212, 14.485], [10.494, 3.098, 12.131], [10.345, 8.644, 14.97], [8.201, 5.135, 7.218], [9.337, 1.757, 5.788], [6.716, 5.608, 6.649], [5.655, 9.453, 14.516], [8.079, 3.522, 7.246], [2.84, 0.066, 7.42], [6.01, 0.874, 8.411], [5.661, 5.368, 10.368], [5.057, 2.26, 6.069], [9.622, 5.495, 6.448], [9.698, 2.031, 11.012], [5.624, 1.543, 11.267], [3.342, 8.028, 7.696], [1.396, 0.926, 5.341], [5.08, 5.308, 6.636], [0.096, 4.754, 12.196], [7.377, 7.047, 12.359], [7.493, 1.018, 7.732], [8.505, 7.27, 13.497], [5.562, 6.604, 14.63], [1.676, 6.366, 6.236], [3.195, 4.721, 10.525], [5.41, 9.386, 12.92], [9.858, 2.845, 9.609], [4.261, 6.503, 5.838], [3.467, 9.617, 9.768], [6.453, 8.336, 12.256], [0.707, 5.04, 6.585], [0.887, 10.212, 11.809], [0.707, 1.94, 7.613], [4.118, 5.182, 13.03], [5.08, 1.998, 7.682], [8.774, -0.063, 14.751], [8.52, 4.48, 21.979], [4.98, 9.934, 19.869], [0.96, 2.205, 16.32], [3.268, 1.893, 23.084], [6.768, 1.894, 23.086], [5.036, 2.104, 19.3], [5.018, 5.842, 23.459], [1.926, 8.397, 18.308], [1.613, 9.742, 19.905], [7.129, 0.916, 17.77], [7.211, 3.766, 18.219], [6.668, 9.421, 18.818], [-0.236, 8.616, 21.703], [8.521, 3.038, 23.508], [3.268, 8.616, 21.7], [5.625, 3.799, 14.689], [4.157, 1.679, 10.614], [3.272, 5.894, 21.5], [9.566, 2.018, 18.804], [6.85, 1.751, 14.902], [6.763, 8.614, 21.701], [8.513, 9.728, 21.986], [6.766, 5.896, 21.5], [8.514, 0.594, 23.458], [3.161, 2.879, 15.761], [-0.217, 5.954, 19.283], [5.016, 9.732, 21.989], [6.773, 3.365, 21.692], [1.517, 3.035, 23.502], [3.526, 0.853, 19.45], [9.992, 4.548, 17.718], [8.191, 5.0, 16.823], [1.287, 4.47, 19.749], [-0.231, 5.896, 21.499], [5.021, 4.482, 21.977], [5.017, 0.597, 23.465], [-0.235, 7.139, 23.089], [6.442, 5.842, 17.166], [3.267, 7.14, 23.089], [6.188, 7.592, 19.048], [8.512, 8.284, 23.513], [4.96, 4.917, 19.82], [9.618, 8.051, 16.75], [3.543, 7.092, 18.228], [6.744, 5.735, 19.278], [-0.233, 1.892, 23.082], [1.516, 5.84, 23.455], [3.271, 3.364, 21.69], [1.517, 0.593, 23.456], [-0.236, 0.645, 21.499], [8.494, 9.921, 19.811], [7.007, 2.158, 19.218], [6.763, 7.14, 23.09], [7.962, 3.73, 15.222], [-0.16, 0.288, 19.378], [1.516, 9.727, 21.984], [6.847, 10.411, 15.888], [3.07, 5.59, 19.348], [1.555, 7.001, 19.802], [8.677, 6.695, 18.179], [1.643, 1.704, 19.312], [2.938, 10.411, 17.775], [3.274, 0.645, 21.501], [1.516, 8.283, 23.511], [0.74, 3.067, 18.183], [0.099, 9.531, 17.8], [6.764, 0.646, 21.502], [-0.231, 3.365, 21.688], [5.014, 8.286, 23.518], [1.52, 4.479, 21.977], [8.517, 5.842, 23.457], [5.019, 3.04, 23.504], [3.18, 4.104, 16.392], [8.547, 4.946, 19.988], [9.162, 6.275, 15.499], [2.572, 0.59, 15.527], [2.661, 4.238, 17.655], [5.469, 9.662, 17.143], [6.733, 3.109, 14.975], [2.75, 8.74, 16.243], [7.946, 4.284, 10.731], [4.938, 7.564, 16.503], [9.133, 6.25, 14.14], [2.162, 0.674, 11.96], [2.219, 1.879, 15.875], [9.099, 2.02, 13.995], [2.793, 10.078, 16.433], [3.969, 8.88, 12.322], [7.848, 8.978, 16.952], [0.636, 7.01, 17.555], [9.881, 9.694, 14.321], [9.65, 5.159, 13.453]]}, "notes_on_the_results": {"known_limit": "Where our DFT code holds a lanthanide's 4f shell in the core, it uses pslibrary's PAW files with an added f projector. That projector was set by agreement with VASP, so a repeat in VASP isn't wholly independent. "}, "run_times": ["melt and quench of 2 cells with the learned potential PET-MAD, 64 runs (164 atoms): 2,184 to 7,458 s each on 4 vCPUs (AMD EPYC, Intel Xeon).", "r²SCAN relaxation in our DFT code, 128 runs (164 atoms): 127 to 865 s each on 16 vCPUs (AMD EPYC, Intel Xeon).", "HSE06 single point in our DFT code, 4 runs (164 atoms): 640 to 742 s each on 16 vCPUs (AMD EPYC, Intel Xeon)."]}